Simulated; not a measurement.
{"formula": "Ti4Zn3In", "space_group": "P4/mmm", "property": "plasma frequency and Fermi velocity", "method": {"name": "r²SCAN", "program": "The DFT code and BoltzTraP2 26.3.1", "known_error": "In our tests on 28 metals, its plasma frequencies missed the measured ones by 13% in the median and were mostly too high, most of all in the magnets Fe and FeSn, at 1.7 and 2.6 times the measured."}, "notes": ["BoltzTraP2 interpolated the bands from 90 irreducible k-points. The sums over the Fermi surface are at 300 K, without spin–orbit coupling. The plasma frequency is Drude's, unscreened. All electrons are taken to have one mean free path λ, which isn't calculated. Correlations that make electrons heavier are left out.", "These are the figures of the magnetic order that is given, and can change much with that order.", "The remaining notes are on the crystal's structure and ground state.", "r²SCAN can give a metal moments that are too large, or that the real one lacks, and can choose the wrong order."], "values": {"plasma_frequency_eV": 4.06, "rms_fermi_velocity_1e5_m_per_s": 5.55, "resistivity_times_mean_free_path_1e-16_ohm_m2": 17.3, "lowest_plasma_frequency_eV": 2.52, "highest_plasma_frequency_eV": 4.64, "resistivity_times_mean_free_path_along_best_axis_1e-16_ohm_m2": 12.9, "resistivity_times_mean_free_path_along_worst_axis_1e-16_ohm_m2": 53.0}, "structure": {"cell": {"a": 4.003, "c": 8.163}, "sites": [["Ti", "4i", 0, 0.5, 0.2355], ["Zn", "1a", 0, 0, 0], ["Zn", "1b", 0, 0, 0.5], ["Zn", "1c", 0.5, 0.5, 0], ["In", "1d", 0.5, 0.5, 0.5]], "relaxed_in": "r²SCAN", "starting_structure": "a calculated one from the Alexandria database"}, "ground_state": {"method": "r²SCAN", "program": "dft", "energy_above_hull_meV_per_atom": 0, "magnetic_order": "antiferromagnetic"}, "notes_on_the_results": {"notes": ["The plasma frequency is 4.64 eV in the ab plane and 2.52 along c, with a root mean square of 4.06. On their own k-mesh, these sums have 0.34 states per eV and atom at the Fermi level.", "The resistivity times λ is 12.9 × 10⁻¹⁶ Ω m² in the ab plane and 53.0 along c, with a harmonic mean of 17.3."]}, "run_times": {"this_property": ["r²SCAN single point with band energies, 3 runs (16 atoms, 324 k-points, spin-polarised): from 17 s (bands at 40 k-points) to 64 s (bands at 320 k-points) on 16 vCPUs (AMD EPYC), summing to 1.8 min.", "BoltzTraP2, band interpolation and Boltzmann transport, 2 runs (16 atoms, 22 bands): 6 s (40 irreducible k-points) and 6 s (90 irreducible k-points) on 4 vCPUs (AMD EPYC).", "Together these used 29 vCPU-minutes."]}}